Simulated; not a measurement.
{"formula": "CrVO4", "space_group": "P2/c", "property": "band gap and magnetic moments under pressure", "method": {"name": "r²SCAN+U (U = 1 eV on Cr and 1 eV on V), from cells of slightly less and more volume with the shape and atoms relaxed, at 0 K", "program": "dft", "known_error": "In our tests of r²SCAN on nine mostly stiff crystals without moments, the gap's dE/d ln V was on average 1.0 eV from the measured one and its dE/dP 7 meV per GPa, though a soft crystal's error per GPa can be many times that, and those tests say nothing of a magnet's slopes."}, "notes": ["The remaining notes are on the crystal's structure and ground state.", "In our tests on oxides, the gap in r²SCAN with a U missed measured ones by 0.5 eV on average, and was about as often too wide as too narrow.", "r²SCAN+U can choose the wrong magnetic order, or give one to a crystal that really has none."], "caution": "Some of these results are doubtful; see the notes after them.", "values": {"gap_slope_with_pressure_meV_per_GPa": -11.0, "gap_slope_with_log_volume_eV": 2.51, "least_direct_gap_slope_with_log_volume_eV": 1.27, "log_moment_slope_with_log_volume": 0.35, "hydrostatic_bulk_modulus_GPa": 228}, "measured": ["Measured on CrVO4 (orthorhombic CrVO4-type (phase III), Cmcm): bulk modulus 63 GPa (300 K, high-pressure powder XRD).", "Measured on CrVO4 (CrVO4-type, Cmcm): bulk modulus 63 GPa.", "Measured on CrVO4 (phase II): pressure slope of the gap 1.9 meV/GPa (optical absorption)."], "structure": {"cell": {"a": 4.419, "b": 5.454, "c": 4.787, "beta": 89.85}, "sites": [["Cr", "2e", 0, 0.154, 0.25], ["V", "2f", 0.5, 0.6702, 0.25], ["O", "4g", 0.2406, 0.1235, 0.593], ["O", "4g", 0.277, 0.3857, 0.0703]], "relaxed_in": "r²SCAN+U (U = 1 eV on Cr and 1 eV on V)", "starting_structure": "a calculated one from the Alexandria database"}, "ground_state": {"method": "r²SCAN+U", "program": "dft", "energy_above_hull_meV_per_atom": 46, "band_gap_eV": 1.08, "magnetic_order": "antiferromagnetic"}, "notes_on_the_results": {"notes": ["With 2% less and more volume (steps of 0.02 in ln V), and the shape and atoms relaxed, in the same magnetic order, the pressure changes by +4.76 and −4.35 GPa, which is a bulk modulus of 228 GPa. Each 1% of volume changes a by 0.41%, b by 0.32% and c by 0.27%, and the angles too.", "The r²SCAN+U gap changes by −50 meV when squeezed and by +51 meV when stretched, so dE/d ln V is 2.51 eV and dE/dP is −11.0 meV per GPa.", "The least direct gap changes by −24 meV when squeezed and by +27 meV when stretched, so its dE/d ln V is 1.27 eV and its dE/dP is −5.6 meV per GPa.", "The integral of the spin density's size, which is 0.51 μB per atom, changes by −0.71% when squeezed and by +0.69% when stretched, so d ln m/d ln V is 0.35.", "Its elastic constants didn't settle whether the structure is mechanically stable, and these results are for it with its symmetry kept.", "The remaining notes are on the crystal's structure and ground state.", "The crystal lies 46 meV per atom above another structure of this formula, a measured one (COD 1537316) in space group Cmcm."]}, "run_times": {"this_property": ["r²SCAN+U relaxation in a fixed cell, 7 runs (24 atoms, 192 k-points, spin-polarised): from 50 s (1 step) to 2.1 min (5 steps) on 16 vCPUs (Intel Xeon), summing to 10 min.", "r²SCAN+U single point with band energies, 3 runs (24 atoms, 192 k-points, spin-polarised): from 23 s to 27 s (both of those: bands at 40 k-points) on 16 vCPUs (Intel Xeon), summing to 77 s.", "Together these used 3.0 vCPU-hours."]}}